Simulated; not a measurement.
{"formula": "Sr3CaPtO6", "space_group": "R-3c", "property": "Seebeck coefficient against doping and temperature", "of": {"carriers": "electrons"}, "method": {"name": "Boltzmann equation at a constant relaxation time, on r²SCAN's bands with spin–orbit coupling", "program": "The DFT code and BoltzTraP2 26.3.1", "known_error": "In our only tests with gaps over 1 eV in r²SCAN, on three oxides and TiCoSb, whose gaps reach 2.2 eV, it fell short of all 14 measured coefficients, typically by a third."}, "notes": ["BoltzTraP2 interpolated the bands from 93 k-points that symmetry leaves distinct, and misses further points near the edges by about 1 meV.", "Each mass is that of one parabolic band with as many electrons and the same conductivity or Seebeck coefficient.", "The values without an axis are for grains of all orientations side by side.", "While one sign of carrier conducts, the coefficient depends on how the relaxation time changes with energy, and not on its length. The second set of values has scattering in proportion to the density of states, which in doped crystals missed measurements by more, nearly always falling short, and sometimes had the wrong sign.", "Doping only moves the Fermi level in the static crystal's bands, which is crude at 10²¹ per cm³. Phonon drag and polarons are left out, and whether the crystal can be so doped or so heated isn't calculated.", "The remaining notes are on the crystal's structure and ground state.", "In our tests on compounds of Rh, Ir, Pd, Pt or Au with oxygen or a halogen, the gap in r²SCAN was typically 30 to 50% narrower than HSE06's, which may itself be too wide."], "caution": "Some of these results are doubtful; see the notes after them.", "structure": {"cell": {"a": 9.733, "c": 11.504}, "sites": [["Sr", "18e", 0.3652, 0, 0.25], ["Ca", "6a", 0, 0, 0.25], ["Pt", "6b", 0, 0, 0], ["O", "36f", 0.0242, 0.1802, 0.3938]], "relaxed_in": "r²SCAN", "starting_structure": "a guess, made by putting other elements into another crystal's structure, and relaxing or resizing it with learned potentials"}, "values": {"net_doping_per_cm3": [1e+18, 1e+19, 1e+20, 1e+21], "seebeck_coefficient_microvolt_per_K": {"300 K": [-783, -584, -386, -191], "600 K": [-833, -635, -436, -237], "900 K": [-854, -656, -457, -257]}, "seebeck_coefficient_with_scattering_by_density_of_states_microvolt_per_K": {"300 K": [-753, -555, -358, -174], "600 K": [-824, -626, -427, -230], "900 K": [-851, -653, -454, -255]}, "seebeck_coefficient_by_axis_microvolt_per_K": {"a": {"300 K": [-780, -582, -384, -189], "600 K": [-833, -635, -436, -238], "900 K": [-855, -656, -458, -258]}, "c": {"300 K": [-787, -588, -390, -193], "600 K": [-833, -635, -436, -237], "900 K": [-854, -656, -457, -257]}}, "conductivity_over_relaxation_time_1e18_per_ohm_m_s": {"300 K": [0.006, 0.06, 0.6, 5.6], "600 K": [0.0045, 0.045, 0.45, 4.3], "900 K": [0.0036, 0.036, 0.36, 3.5]}, "conductivity_over_relaxation_time_by_axis_1e18_per_ohm_m_s": {"a": {"300 K": [0.0055, 0.055, 0.55, 5.1], "600 K": [0.0041, 0.041, 0.41, 3.9], "900 K": [0.0033, 0.033, 0.33, 3.2]}, "c": {"300 K": [0.0071, 0.071, 0.7, 6.7], "600 K": [0.0054, 0.054, 0.54, 5.1], "900 K": [0.0043, 0.043, 0.43, 4.1]}}, "fermi_level_above_the_conduction_band_bottom_eV": {"300 K": [-0.18, -0.12, -0.06, 0.01], "600 K": [-0.41, -0.29, -0.17, -0.04], "900 K": [-0.65, -0.47, -0.29, -0.11]}, "conductivity_mass_in_electron_masses": {"300 K": [4.7, 4.7, 4.7, 5.0], "600 K": [6.2, 6.2, 6.2, 6.5], "900 K": [7.8, 7.8, 7.8, 8.1]}, "seebeck_mass_in_electron_masses": {"300 K": [9.4, 9.4, 9.3, 8.8], "600 K": [6.9, 6.9, 6.9, 6.6], "900 K": [5.5, 5.4, 5.4, 5.2]}, "highest_power_factor_over_relaxation_time_1e10_W_per_m_K2_s": {"300 K": 20, "600 K": 24, "900 K": 23}, "doping_at_that_power_factor_per_cm3": {"300 K": 1e+21, "600 K": 1e+21, "900 K": 1e+21}, "seebeck_coefficient_at_that_power_factor_microvolt_per_K": {"300 K": -191, "600 K": -237, "900 K": -257}, "gap_of_these_bands_eV": 2.81}, "ground_state": {"method": "r²SCAN", "program": "dft", "energy_above_hull_meV_per_atom": 0, "magnetic_order": "none"}, "notes_on_the_results": {"notes": ["The bands have a gap of 2.81 eV, against a gap of 2.83 eV without spin–orbit coupling.", "Within 0.3 eV of their bottom, the conduction bands have minima at Γ (one valley), at Γ (one valley, 0.03 eV higher), at Γ (one valley, 0.08 eV higher) and at Γ (one valley, 0.16 eV higher).", "The highest power factor is sought among the dopings of 10¹⁷ to 10²¹ per cm³ that give the coefficient the carriers' own sign, and leave the Fermi level within 0.5 eV of the gap. At 300, 600 and 900 K it is still rising at one of those limits."]}, "run_times": {"this_property": ["r²SCAN+SOC single point with band energies, 2 runs (22 atoms, 32 k-points): 20 s (bands at 23 k-points) and 73 s (bands at 106 k-points) on 16 vCPUs (AMD EPYC).", "BoltzTraP2, band interpolation and Boltzmann transport (22 atoms, 11 bands, 93 irreducible k-points): 4 s on 4 vCPUs (Intel Xeon).", "BoltzTraP2, band interpolation and search for valleys (22 atoms, 11 bands, 93 irreducible k-points): 2 s on 4 vCPUs (Intel Xeon).", "Together these used 25 vCPU-minutes."]}}